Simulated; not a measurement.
{"formula": "VNi14Rh", "space_group": "Amm2", "property": "relaxed structure and formation energy", "method": {"name": "r²SCAN", "program": "dft", "known_error": "On magnetic metals in our tests, it missed measured formation enthalpies by 0.08 eV per atom and volumes by 2% on average. Its competing phases and elements may have used any of our builds. Put on one zero, their energies agreed within 0.13 meV per atom in nine of ten, but about one magnetic run in fifty ended in another state."}, "notes": ["A learned potential took the relaxation's first steps, and DFT finished it. No distortion of lower symmetry was looked for, except any that an order of spins or orbitals brings, so the crystal may be unstable against one.", "The hull is built from a list of measured and predicted phases of these elements, in the same method. Most of those were relaxed by a learned potential and then loosely by DFT, which in a few left the potential's cell as it was.", "In our tests the cohesive energies of 22 transition metals missed by 0.4 eV per atom on average, and a compound carries its elements' errors in proportion.", "The states at the Fermi level are averaged over about 0.1 eV.", "A label such as Ni1 counts that element's sites, in the structure's order.", "The formation energy is relative to bcc V, ferromagnetic fcc Ni and fcc Rh.", "Our list of phases has no other structure of this formula, so none was compared.", "r²SCAN can give a metal moments that are too large, or that the real one lacks, and can choose the wrong order."], "structure": {"cell": {"a": 8.148, "b": 4.953, "c": 8.661}, "sites": [["V", "2a", 0, 0, 0], ["Ni", "2b", 0.5, 0, 0.1678], ["Ni", "2b", 0.5, 0, 0.6683], ["Ni", "4c", 0.2497, 0, 0.8343], ["Ni", "4c", 0.2538, 0, 0.3325], ["Ni", "4d", 0, 0.2503, 0.2484], ["Ni", "4e", 0.5, 0.2492, 0.9177], ["Ni", "8f", 0.2539, 0.2476, 0.0847], ["Rh", "2a", 0, 0, 0.4985]], "relaxed_in": "r²SCAN", "before_relaxation": {"source": "a calculated one from the Alexandria database", "space_group": "Amm2", "cell": {"a": 8.208, "b": 5.02, "c": 8.744}, "sites": [["V", "2a", 0, 0, 0], ["Ni", "2b", 0.5, 0, 0.1671], ["Ni", "2b", 0.5, 0, 0.6685], ["Ni", "4c", 0.2484, 0, 0.8353], ["Ni", "4c", 0.254, 0, 0.3327], ["Ni", "4d", 0, 0.2493, 0.2486], ["Ni", "4e", 0.5, 0.2494, 0.9176], ["Ni", "8f", 0.2529, 0.2477, 0.0848], ["Rh", "2a", 0, 0, 0.4985]]}}, "values": {"formation_energy_eV_per_atom": -0.017, "energy_above_hull_meV_per_atom": 55, "cohesive_energy_eV_per_atom": 4.72, "band_gap_eV": 0.0, "states_at_fermi_level_per_eV_per_atom": 1.15, "unenhanced_sommerfeld_coefficient_mJ_per_K2_per_mol_of_atoms": 2.72, "density_g_per_cm3": 9.27, "volume_Å3_per_atom": 10.92, "magnetic_order": "ferrimagnetic", "kind_of_order_is_decided_in_this_method": true, "net_moment_μB_per_formula_unit": 8.52, "dimensions_of_bonding": 3, "is_polar": true, "nearest_neighbours_Å": {"Ni–Ni": 2.45, "V–Rh": 2.48}, "neighbours": {"V": "2 Rh at 2.48 Å and 10 Ni (2 at 2.48, 2 at 2.49 and 6 at 2.51 Å) [anticuboctahedron]", "Ni1, Ni2 and Ni6": "12 Ni at 2.46 to 2.50 Å [anticuboctahedron]", "Ni3": "11 Ni (2 at 2.48, 7 at 2.49 and 2 at 2.50 Å) and 1 V at 2.49 Å [cuboctahedron]", "Ni4": "11 Ni at 2.46 to 2.52 Å and 1 Rh at 2.52 Å [cuboctahedron]", "Ni5": "8 Ni at 2.47 to 2.52 Å, 2 V at 2.48 and 2.51 Å and 2 Rh at 2.49 and 2.50 Å [anticuboctahedron]", "Ni7": "10 Ni at 2.45 to 2.52 Å, 1 V at 2.51 Å and 1 Rh at 2.53 Å [cuboctahedron]", "Rh": "2 V at 2.48 Å and 10 Ni at 2.49 to 2.53 Å [anticuboctahedron]"}, "lowest_mixture_of_other_formulas": [{"formula": "Ni", "share_of_atoms": 0.75}, {"formula": "VNi3", "space_group": "I4/mmm", "share_of_atoms": 0.167, "formation_energy_eV_per_atom": -0.223, "structure_is_from": "the Materials Project"}, {"formula": "VRh3", "space_group": "P6_3/mmc", "share_of_atoms": 0.083, "formation_energy_eV_per_atom": -0.424, "structure_is_from": "the Materials Project"}], "energy_above_that_mixture_meV_per_atom": 55}, "notes_on_the_results": {"notes": ["The VRh₃ in the mixture lies 9 meV per atom below a measured form, which is in space group Pm-3m (COD 1523066)."]}, "run_times": {"relaxation_and_ground_state": ["The learned potential PET-OMat, first guess at the structure, which DFT may not use (16 atoms): 11 s on 4 vCPUs (AMD EPYC).", "r²SCAN single point (16 atoms, 48 k-points, spin-polarised): 3.6 min on 4 vCPUs (Intel Xeon).", "r²SCAN single point, 5 runs (16 atoms, 256 k-points, spin-polarised, light settings): 8.8 to 12 min each on 16 vCPUs (Intel Xeon), summing to 54 min.", "r²SCAN relaxation (16 atoms, 256 k-points, spin-polarised, 5 steps): 83 s on 16 vCPUs (Intel Xeon).", "r²SCAN single point (16 atoms, 256 k-points, light settings): 45 s on 4 vCPUs (Intel Xeon).", "r²SCAN single point, 68 runs (spin-polarised): from 23 s (16 atoms, 256 k-points, light settings) to 2.6 min (16 atoms, 1,296 k-points) on 16 vCPUs, summing to 74 min.", "r²SCAN single point with band energies (16 atoms, 1,296 k-points, bands at 223 k-points, spin-polarised): 4.1 min on 16 vCPUs (Intel Xeon).", "Together these used 36 vCPU-hours."]}}